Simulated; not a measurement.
{"formula": "Cu2Mg3(AsO4)3", "space_group": "C2/c", "property": "altermagnetism and spin splitting", "method": {"name": "r²SCAN+U (U = 3 eV on Cu)", "program": "dft", "known_error": "Its classing of a given order agreed with a second analysis for all 137 antiferromagnets in our tests, so it is as sure as the calculated order and structure."}, "notes": ["These values belong to the calculated collinear order, which may well not be the real one, and another order would have others.", "The remaining notes are on the crystal's structure and ground state.", "In our tests on ten oxides and oxychlorides of divalent Cu, the gap in r²SCAN with a U missed measured ones by 0.4 eV on average, and was from 1.0 too narrow to 0.4 too wide.", "r²SCAN+U can choose the wrong magnetic order, or give one to a crystal that really has none."], "caution": "The crystal's structure or ground state is in some doubt; see the notes after the results.", "structure": {"cell": {"a": 11.939, "b": 12.861, "c": 6.71, "beta": 112.87}, "sites": [["Cu", "4a", 0, 0, 0], ["Cu", "4e", 0, 0.4975, 0.25], ["Mg", "4e", 0, 0.7424, 0.25], ["Mg", "8f", 0.2133, 0.1574, 0.62], ["As", "4e", 0, 0.2882, 0.25], ["As", "8f", 0.2328, 0.1175, 0.1234], ["O", "8f", 0.0365, 0.2186, 0.4781], ["O", "8f", 0.107, 0.3812, 0.2656], ["O", "8f", 0.1152, 0.3907, 0.8155], ["O", "8f", 0.162, 0.1726, 0.8792], ["O", "8f", 0.1712, 0.0025, 0.6123], ["O", "8f", 0.2156, 0.1889, 0.3193]], "relaxed_in": "r²SCAN+U (U = 3 eV on Cu)", "starting_structure": "a calculated one from the Materials Project"}, "values": {"is_altermagnet": false, "largest_spin_moment_within_a_sphere_μB": 0.71}, "ground_state": {"method": "r²SCAN+U", "program": "dft", "energy_above_hull_meV_per_atom": 0, "magnetic_order": "antiferromagnetic", "kind_of_order_is_decided_in_this_method": false}, "notes_on_the_results": {"notes": ["In the calculated order, spins are opposed in all of the Cu2–Cu2 pairs at 3.36 Å. An element's sites are numbered as they come in the structure. The real crystal's pattern can be another.", "It isn't an altermagnet, since an inversion takes one spin's atoms to the other's, which makes the two spins' bands the same at every k-point. None of the orders that were searched is one.", "The remaining notes are on the crystal's structure and ground state.", "The magnetic order is undecided, since the lowest states are too close to rank with confidence."]}}